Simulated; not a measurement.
{"formula": "Mg2Pb", "space_group": "Fm-3m", "property": "the elastic constants, and the bulk, shear and Young's moduli", "method": {"name": "small strains, starting from the crystal as relaxed in PBE", "program": "our DFT code", "run_in": "PBE", "as_run": ["Our DFT code strained the relaxed crystal, in PBE."], "in_general": "The cell is strained slightly along each independent direction, its atoms are relaxed, and the elastic constants are read from the stresses, in the ground state's own method and magnetic order. The moduli are Hill's means for a dense polycrystal at 0 K. They say how a perfect crystal gives at first, and nothing of when it yields or breaks. Our DFT code, VASP or ABINIT gives the forces and stresses, and our own scripts fit the constants to them. Outside our DFT code they also relax the atoms, and they correct VASP's stress for its cutoff."}, "notes": ["Our DFT code strained the relaxed crystal, in PBE."], "values": {"bulk_modulus_in_GPa": 35, "shear_modulus_in_GPa": 23, "Young's_modulus_in_GPa": 56}, "structure": {"cell": {"a": 6.922}, "sites": [["Mg", "8c", 0.25, 0.25, 0.25], ["Pb", "4a", 0, 0, 0]], "relaxed_in": "PBE", "starting_structure": "a measured one from the Crystallography Open Database"}, "notes_on_the_results": {"notes": ["Elastic constants in GPa (atoms relaxed under strains of about 2%): C₁₁ = 59.6, C₁₂ = 22.7, C₄₄ = 25.7.", "A polycrystal, by Hill's mean: bulk modulus 35.0 GPa, shear modulus 22.5 GPa, Young's modulus 55.7 GPa, Poisson's ratio 0.23."]}, "run_times": {"this_calculation": ["Our DFT code, PBE relaxation in a fixed cell for the elastic constants, 2 runs (3 atoms, 15×15×15 k-mesh, 3 steps): 9 to 26 s each on 16 vCPUs (Intel Xeon)."]}}